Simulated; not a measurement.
{"material": "amorphous SiO₂/largely crystalline HfO₂ with an oxide layer of 75% Tb and 25% P", "family": "dipole layers between amorphous silica and largely crystalline hafnia", "design": {"dopant": "Tb", "codopant": "P", "share": 25}, "added_cations_1e14_per_cm2": {"P": 1.81, "Tb": 5.44}, "method": "Learned potentials made this structure. NEP89 quenched the two films, and PET-MAD relaxed them, and then, with every mass set to 25 u, melted the middle of the stack at 5000 K, held it at 3200 K for 4.5 ps, cooled it to 1400 K in 9 ps and then to 100 K, and relaxed it. r²SCAN in our DFT code at 500 eV (PAW, Γ point, dipole correction) then relaxed it for up to 12 steps, towards 0.12 eV/Å. Atoms tagged 0 stayed where the potentials put them, and those tagged 2 moved as one body. The undoped stacks' and crystalline oxides' values were calculated beforehand in our DFT code, with the same PAW files. A threshold shift is the vacuum step of a blank, which is the same stack with a layer of HfO₂, less this stack's. The learned potential is poor for open 4f shells, so it melted Y in place of Tb, and only the DFT relaxation tells the two apart. There Tb is trivalent, with its 4f electrons held in the core, so their levels are left out of the gap. In trials with P alone, no chain of bonds joined the silica to the hafnia in 3 of 16 cells. The shift of such a cell is that of two separate faces with the oxide between them, and not of a bonded gate stack.", "check_against_measurements": "This method missed its check: for six elements, differences between mean shifts were 0.32 V off, where 0.25 was allowed and predicting no change gives 0.44. That supports a large change's direction, and not its size. The other quantities are unchecked. No measured shift was compared for P. No measured shift was compared for Tb.", "limits": "There is no silicon channel, gate metal or fixed charge, and the layer was put at the interface by hand. The potentials have no explicit long-range electrostatics. PET-MAD's energies favour large dipoles more than r²SCAN's do, so it probably exaggerates differences between layers. The slab's free faces can set its gap. The melt's height is fixed by an assumed volume for each oxide, which the added thickness mostly repeats.", "note": "This is one small glass. Its step scatters from glass to glass by 0.6 to 1.2 V, depending on the layer, so only the mean of many is a prediction. A state's shares are as our DFT code divides it among the atoms, and another division would give other shares.", "caution": "Some of these results are doubtful; see the notes after them.", "zero_of_the_shifts": "The blank only adds HfO₂ to HfO₂, which should shift nothing, yet its vacuum step lies 0.26 ± 0.05 V from that of the stack with no layer, for an unknown cause. So the zero of these shifts is unsure by about that much, and those from the blank were mostly more negative than the measured ones.", "threshold_shift_of_all_cells_V": {"mean": -0.314, "standard_error": 0.079, "cells": 126, "mean_from_the_stack_with_no_layer": -0.048}, "r2SCAN": {"vacuum_step_hafnia_less_silica_eV": -2.133, "slab_gap_eV": 4.055, "highest_filled_state_shares": {"O": 0.96, "Si": 0.03, "Hf": 0.0, "Tb": 0.02, "P": 0.0}, "lowest_empty_state_shares": {"O": 0.4, "Si": 0.0, "Hf": 0.59, "Tb": 0.01, "P": 0.0}, "threshold_shift_V": 1.165, "largest_force_left_eV_per_angstrom": 0.389, "dopants": {"P": {"effective_coordination_number": 3.99, "oxygen_bond_angstrom": 1.537, "share_of_its_oxygens_on_Si": 0.12, "share_of_its_oxygens_on_Hf": 0.62}, "Tb": {"effective_coordination_number": 5.35, "oxygen_bond_angstrom": 2.293, "share_of_its_oxygens_on_Si": 0.28, "share_of_its_oxygens_on_Hf": 0.69}}, "Si_O_Si_bridges": 43, "oxygens_on_one_Si": 10, "O_O_bonds": 0}, "structure_from_the_learned_potentials": {"cell_angstrom": [10.5, 10.5, 30.0], "elements": "O O O Si O O Si O O Si Si Si O O Si Si O Si O Si O Si Si Si O O Si O Si O O O Si Si O O Si O O Si O O Si O O O O O O O O O O Si O Si Si O O Si O O O O O O O O Si O O O O Hf Hf O O O O O O O O Hf Hf O O Hf O O O Hf O O O O Hf Hf O O O O Hf O Hf O O O Hf O Hf Hf O O O O O Hf Hf Hf O O O Hf Hf O O Hf O Hf O O O Hf O Hf O O O O Hf O Hf O O Tb O O Tb O O O O O P O Tb O O O Tb P Tb Tb O O", "tags": "0110111100111100010000100000110111010111101111010000110011100111100010102121122122212112121111111122221112222122121112211221221112222211211222111111111111111111111111", "positions_angstrom": [[9.99, 1.163, 5.605], [6.013, 1.584, 10.662], [6.354, 8.131, 14.298], [6.334, 0.602, 7.395], [10.106, 8.252, 9.535], [9.626, 4.948, 12.02], [0.076, 3.652, 11.939], [0.913, 9.65, 11.196], [8.33, 4.993, 8.098], [7.31, 4.896, 9.362], [1.12, 2.808, 9.068], [4.477, 8.868, 10.059], [8.103, 0.036, 11.199], [3.908, 4.018, 13.428], [10.016, 8.405, 7.986], [2.273, 7.023, 7.215], [2.165, 5.665, 6.317], [8.624, 6.218, 11.809], [5.89, 4.426, 8.682], [10.462, 2.546, 6.394], [2.137, 4.033, 8.387], [7.879, 7.685, 6.172], [4.477, 4.973, 12.228], [8.198, 4.75, 6.481], [9.816, 9.944, 7.485], [5.176, 10.099, 6.843], [4.969, 8.501, 7.065], [7.59, 0.715, 6.377], [6.621, 2.9, 11.383], [7.707, 6.108, 10.418], [8.616, 7.689, 7.61], [5.558, 4.104, 11.466], [2.453, 4.378, 14.062], [0.254, 8.174, 10.974], [2.608, 6.528, 8.74], [7.699, 3.572, 10.337], [9.007, 10.452, 6.16], [2.395, 3.312, 15.281], [3.28, 5.244, 11.16], [6.754, 0.16, 10.364], [2.401, 1.016, 12.068], [3.49, 7.952, 6.621], [6.374, 6.52, 14.014], [9.524, 7.602, 11.893], [0.511, 3.534, 10.386], [8.788, 8.72, 15.054], [8.546, 9.016, 5.408], [2.244, 5.944, 14.29], [6.987, 0.029, 8.76], [0.841, 7.789, 7.265], [8.214, 6.169, 5.638], [1.482, 3.083, 6.034], [3.886, 7.619, 10.862], [7.15, 9.107, 15.292], [6.249, 7.796, 6.327], [5.566, 3.624, 7.283], [2.768, 6.568, 10.365], [7.685, 6.206, 13.11], [1.736, 1.395, 9.575], [2.477, 4.132, 6.802], [10.492, 2.224, 7.977], [10.083, 2.252, 12.606], [5.728, 9.494, 10.838], [3.266, 9.94, 9.94], [5.11, 6.227, 13.022], [5.664, 2.043, 7.595], [4.088, 3.887, 6.654], [4.992, 8.235, 8.654], [2.08, 0.264, 10.708], [6.736, 4.058, 6.234], [1.36, 6.998, 11.026], [9.41, 3.754, 6.051], [3.491, 0.505, 22.578], [5.833, 2.238, 18.747], [2.079, 5.762, 23.063], [0.441, 2.375, 16.747], [2.108, 9.351, 20.813], [8.7, 2.263, 24.542], [8.702, 9.259, 24.544], [4.648, 2.512, 17.145], [0.964, 0.512, 22.777], [6.215, 4.013, 22.778], [0.642, 9.263, 24.589], [9.128, 1.979, 17.508], [9.996, 0.511, 24.17], [0.527, 5.848, 16.536], [2.359, 5.924, 20.842], [2.08, 9.261, 23.063], [0.574, 8.659, 16.1], [8.701, 5.763, 24.545], [10.106, 6.033, 20.44], [8.275, 4.061, 20.354], [7.591, 2.307, 20.925], [9.993, 8.716, 19.923], [1.432, 7.122, 18.67], [5.126, 0.219, 19.482], [3.565, 6.733, 18.8], [1.997, 7.045, 15.87], [8.743, 7.506, 22.585], [3.45, 9.259, 24.536], [8.744, 0.507, 22.586], [0.641, 2.262, 24.59], [1.02, 7.571, 20.583], [5.55, 7.365, 18.739], [0.092, 5.402, 18.361], [6.216, 0.514, 22.777], [3.49, 4.009, 22.58], [0.962, 4.012, 22.775], [4.743, 7.512, 24.164], [9.516, 3.692, 18.779], [7.331, 9.263, 23.07], [2.078, 2.263, 23.062], [7.435, 9.029, 20.833], [5.889, 2.262, 24.591], [6.883, 3.947, 18.865], [7.387, 5.759, 20.954], [2.464, 1.084, 18.662], [4.743, 0.511, 24.163], [9.996, 4.011, 24.169], [2.321, 2.592, 17.253], [2.149, 2.252, 21.005], [0.965, 7.511, 22.776], [6.216, 7.513, 22.779], [3.123, 3.996, 20.406], [4.743, 4.011, 24.164], [5.89, 5.761, 24.592], [3.474, 6.306, 16.916], [5.304, 9.285, 18.122], [10.14, 0.895, 19.033], [7.33, 2.263, 23.069], [3.448, 2.26, 24.533], [3.45, 5.763, 24.534], [0.643, 5.76, 24.589], [9.995, 7.511, 24.169], [1.87, 4.078, 18.639], [8.414, 7.369, 20.27], [3.492, 7.507, 22.578], [4.408, 4.991, 19.264], [8.563, 6.384, 18.429], [8.74, 4.01, 22.586], [7.33, 5.762, 23.071], [5.89, 9.264, 24.591], [3.346, 0.687, 20.425], [7.462, 1.048, 18.507], [2.23, 0.488, 16.176], [8.538, 0.803, 13.051], [4.73, 10.342, 16.445], [7.656, 2.53, 16.256], [6.59, 5.774, 17.571], [6.396, 5.73, 15.423], [3.831, 0.718, 14.375], [1.37, 3.822, 12.976], [6.846, 8.8, 16.836], [7.073, 0.134, 14.73], [9.988, 9.576, 15.521], [9.607, 10.467, 16.701], [5.923, 2.004, 15.14], [3.097, 8.83, 15.227], [4.522, 2.481, 20.267], [7.019, 2.44, 12.918], [8.569, 0.319, 20.32], [3.481, 10.276, 15.533], [1.015, 9.992, 18.201], [1.568, 1.526, 13.872], [3.396, 8.802, 18.341], [10.418, 10.427, 14.31]]}, "structure_after_r2SCAN": {"cell_angstrom": [10.5, 10.5, 30.0], "elements": "O O O Si O O Si O O Si Si Si O O Si Si O Si O Si O Si Si Si O O Si O Si O O O Si Si O O Si O O Si O O Si O O O O O O O O O O Si O Si Si O O Si O O O O O O O O Si O O O O Hf Hf O O O O O O O O Hf Hf O O Hf O O O Hf O O O O Hf Hf O O O O Hf O Hf O O O Hf O Hf Hf O O O O O Hf Hf Hf O O O Hf Hf O O Hf O Hf O O O Hf O Hf O O O O Hf O Hf O O Tb O O Tb O O O O O P O Tb O O O Tb P Tb Tb O O", "tags": "0110111100111100010000100000110111010111101111010000110011100111100010102121122122212112121111111122221112222122121112211221221112222211211222111111111111111111111111", "positions_angstrom": [[9.99, 1.163, 5.605], [5.912, 1.577, 10.552], [6.104, 8.041, 14.409], [6.334, 0.602, 7.395], [10.086, 8.3, 9.534], [9.586, 5.056, 11.991], [0.043, 3.778, 11.875], [0.95, 9.686, 11.169], [8.33, 4.993, 8.098], [7.31, 4.896, 9.362], [1.112, 2.83, 9.057], [4.476, 8.886, 10.052], [8.026, 0.192, 11.282], [3.956, 4.056, 13.323], [10.016, 8.405, 7.986], [2.273, 7.023, 7.215], [2.165, 5.665, 6.317], [8.582, 6.313, 11.783], [5.89, 4.426, 8.682], [10.462, 2.546, 6.394], [2.137, 4.033, 8.387], [7.879, 7.685, 6.172], [4.436, 4.991, 12.055], [8.198, 4.75, 6.481], [9.816, 9.944, 7.485], [5.176, 10.099, 6.843], [4.969, 8.501, 7.065], [7.59, 0.715, 6.377], [6.486, 2.921, 11.222], [7.666, 6.129, 10.405], [8.616, 7.689, 7.61], [5.425, 4.118, 11.201], [2.487, 4.488, 13.905], [0.232, 8.242, 10.97], [2.608, 6.528, 8.74], [7.68, 3.561, 10.308], [9.007, 10.452, 6.16], [2.351, 3.403, 15.087], [3.165, 5.262, 11.104], [6.731, 0.178, 10.361], [2.423, 1.063, 12.068], [3.49, 7.952, 6.621], [6.241, 6.498, 13.876], [9.479, 7.696, 11.873], [0.424, 3.586, 10.32], [8.563, 8.813, 14.816], [8.546, 9.016, 5.408], [2.406, 6.032, 14.278], [6.987, 0.029, 8.76], [0.841, 7.789, 7.265], [8.214, 6.169, 5.638], [1.482, 3.083, 6.034], [3.815, 7.668, 10.846], [6.932, 9.198, 15.18], [6.249, 7.796, 6.327], [5.566, 3.624, 7.283], [2.706, 6.615, 10.352], [7.643, 6.34, 13.085], [1.737, 1.441, 9.595], [2.477, 4.132, 6.802], [10.492, 2.224, 7.977], [10.039, 2.422, 12.619], [5.747, 9.474, 10.833], [3.312, 10.01, 9.927], [5.101, 6.279, 12.74], [5.664, 2.043, 7.595], [4.088, 3.887, 6.654], [4.992, 8.235, 8.654], [2.112, 0.306, 10.704], [6.736, 4.058, 6.234], [1.302, 7.032, 11.019], [9.41, 3.754, 6.051], [3.025, 0.779, 22.12], [5.558, 2.488, 18.492], [1.613, 6.035, 22.605], [0.263, 2.472, 16.293], [1.424, 9.574, 20.427], [8.234, 2.537, 24.085], [8.235, 9.533, 24.086], [4.429, 2.796, 16.869], [0.498, 0.786, 22.32], [5.749, 4.287, 22.32], [0.176, 9.536, 24.132], [8.951, 2.108, 16.988], [9.529, 0.785, 23.712], [0.431, 6.002, 16.196], [1.867, 6.22, 20.428], [1.614, 9.535, 22.606], [0.401, 8.723, 15.818], [8.234, 6.037, 24.087], [9.628, 6.156, 19.894], [7.975, 4.362, 19.878], [7.198, 2.599, 20.43], [9.395, 8.879, 19.376], [1.2, 7.604, 18.314], [5.016, 0.704, 19.443], [3.292, 7.214, 18.954], [1.955, 7.222, 15.758], [8.277, 7.78, 22.128], [2.984, 9.533, 24.078], [8.277, 0.781, 22.129], [0.175, 2.536, 24.133], [0.392, 7.807, 20.155], [5.578, 7.593, 18.686], [-0.364, 5.6, 17.884], [5.75, 0.788, 22.32], [3.024, 4.283, 22.122], [0.496, 4.285, 22.317], [4.277, 7.785, 23.707], [9.168, 3.857, 18.237], [6.865, 9.536, 22.613], [1.612, 2.536, 22.605], [6.88, 9.358, 20.114], [5.423, 2.536, 24.134], [6.552, 4.209, 18.448], [7.003, 5.987, 20.517], [2.152, 1.205, 18.316], [4.276, 0.784, 23.706], [9.529, 4.285, 23.711], [2.106, 2.747, 16.989], [1.739, 2.478, 20.583], [0.499, 7.785, 22.319], [5.75, 7.787, 22.322], [2.662, 4.248, 19.999], [4.277, 4.285, 23.706], [5.424, 6.035, 24.134], [3.459, 6.823, 16.998], [5.466, 9.623, 18.272], [9.848, 1.134, 18.647], [6.864, 2.537, 22.612], [2.982, 2.534, 24.076], [2.984, 6.037, 24.077], [0.177, 6.034, 24.132], [9.529, 7.785, 23.711], [1.538, 4.264, 18.236], [7.732, 7.565, 19.519], [3.026, 7.781, 22.121], [4.092, 5.406, 19.162], [8.129, 6.444, 17.856], [8.274, 4.284, 22.129], [6.864, 6.036, 22.614], [5.424, 9.538, 24.133], [3.081, 0.866, 20.011], [7.097, 1.207, 18.01], [2.034, 0.59, 15.923], [8.372, 1.074, 13.148], [4.426, 10.417, 16.633], [7.749, 2.477, 15.488], [5.787, 5.884, 17.254], [6.095, 5.48, 15.125], [3.879, 0.812, 14.389], [1.393, 3.996, 12.819], [6.743, 9.027, 16.774], [6.73, 0.165, 14.543], [9.806, 9.616, 15.243], [9.422, 10.54, 16.408], [5.69, 2.256, 14.78], [3.017, 8.957, 15.138], [4.026, 2.803, 19.777], [6.789, 2.589, 12.794], [8.229, 0.591, 19.87], [3.386, 10.395, 15.511], [0.67, 10.117, 17.932], [1.422, 1.624, 13.797], [3.537, 9.235, 18.939], [10.271, 10.465, 14.057]]}, "notes_on_the_results": {"known_limit": "Where our DFT code holds a lanthanide's 4f shell in the core, it uses pslibrary's PAW files with an added f projector. That projector was set by agreement with VASP, so a repeat in VASP isn't wholly independent. "}, "run_times": ["melt and quench of 2 cells with the learned potential PET-MAD, 64 runs (166 atoms): 2,420 to 5,360 s each on 4 vCPUs (AMD EPYC, Intel Xeon).", "r²SCAN relaxation in our DFT code, 128 runs (166 atoms): 146 to 1,028 s each on 16 vCPUs (AMD EPYC, Intel Xeon).", "HSE06 single point in our DFT code, 4 runs (166 atoms): 544 to 955 s each on 16 vCPUs (AMD EPYC, Intel Xeon)."]}